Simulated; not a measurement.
{"formula": "Sc3HfP4", "space_group": "Cmmm", "property": "optical response and colour of a metal", "method": {"name": "r²SCAN", "program": "dft", "known_error": "In our tests on 21 metals, its reflectance near 633 nm missed the measured one by 4 percentage points in the median, but by 19 to 28 in copper, TiN and AuAl₂, and in an earlier test by 38 in VN."}, "notes": ["The spectrum is that of independent particles, without local fields or spin–orbit coupling. The free electrons' damping isn't calculated, but taken as 0.1 eV. The transitions between bands are smeared by 0.1 eV, and their lifetimes, which would smooth peaks and dips, are left out.", "A reflectance is a flat surface's at normal incidence, and the colour is that of its mirror reflection in daylight. They and ε are means over polarisations. The film is free-standing and has that mean ε, and the sunlight is AM1.5G. The sphere is far smaller than the wavelength, and a value for a range is a mean over photon energy.", "The lowest plasmon is taken as the first energy at which ε₁ rises through zero with an ε₂ under 2, or under 5 if that zero is sharp. The strongest peak of energy loss can lie far higher. Over 8 eV ε₁ often grazes zero, so the plasmon can be many eV wide, and another zero could have counted. Its energy hasn't been tested against measurement."], "values": {"unscreened_plasma_energy_of_free_electrons_eV": 4.36, "polarisation_of_plasmon_and_onset": "none, as they are those of the mean ε", "lowest_plasmon_eV": 18.37, "interband_onset_eV": null, "reflectance_percent": {"450 nm": 41, "550 nm": 39, "633 nm": 36, "650 nm": 35}, "permittivity_at_633_nm": {"ε1": 8.6, "ε2": 9.4}, "interband_ε2": {"0.5 eV": 3.4, "0.75 eV": 4.4, "1 eV": 6.8, "1.25 eV": 8.4, "1.5 eV": 8.1, "2 eV": 9.3, "3 eV": 12, "5 eV": 9.4}, "colour_CIELAB": {"L*": 69, "a*": -3, "b*": -3, "C*": 4}, "sunlight_absorbed_by_an_opaque_piece_percent": 58, "daylight_through_a_10_nm_film_percent": 35, "width_of_hyperbolic_range_eV": 0.0, "absorption_of_a_small_sphere_in_water_um2_per_um3": {"400 to 700 nm": 12, "700 to 1350 nm": 9.4}, "mean_interband_ε2_from_800_to_2500_nm": 6.4}, "structure": {"cell": {"a": 7.486, "b": 10.569, "c": 3.736}, "sites": [["Sc", "2a", 0, 0, 0], ["Sc", "4f", 0.25, 0.25, 0.5], ["Hf", "2b", 0.5, 0, 0], ["P", "4h", 0.2524, 0, 0.5], ["P", "4i", 0, 0.2514, 0]], "relaxed_in": "r²SCAN", "starting_structure": "a calculated one from the Alexandria database"}, "ground_state": {"method": "r²SCAN", "program": "dft", "energy_above_hull_meV_per_atom": 0, "magnetic_order": "none"}, "notes_on_the_results": {"notes": ["The free electrons' plasma energy is 4.36 eV (4.3 along a, 4.3 along b and 4.4 along c). The mean ε₁ first rises through zero at 1.03 eV, but with an ε₂ of 8.9 that is too damped to count as a plasmon. The lowest zero that is sharp, or has little loss, is the plasmon at 18.37 eV.", "Up to 8 eV, the mean ε₂ of the transitions between bands has a local peak of 13 at 2.6 eV. It is already over 1 at 0.3 eV, the lowest energy that is looked at, so no onset is given. A clear window, in which it stays under 1 just above the plasmon, is looked for only where the plasmon lies under 5 eV.", "Between 0.5 and 5 eV, a small sphere of it in water absorbs with its most prominent peak at 0.93 eV, where its cross-section for each volume is 12 μm² per μm³ and ε is −3.0 + 7.8i for the polarisation that absorbs most. By 5 eV that cross-section has risen further, to 45. The sphere's plasmon needs ε₁ near −3.5 and a small ε₂.", "From 7.51 eV to 7.79 eV, ε₁ is negative for one polarisation and positive for another. But to count as hyperbolic it has to be larger in size than ε₂ in both, and no such range is 0.05 eV wide. Within that stretch it comes nearest at 7.65 eV, where ε is 0.20 + 5.7i along a, 0.09 + 5.8i along b and −0.19 + 5.5i along c."]}, "run_times": {"this_property": ["r²SCAN single point with independent-particle optics (8 atoms, 384 k-points, 64 empty bands, k·p interpolation between the k-points): 17 min on 4 vCPUs (AMD EPYC)."]}}